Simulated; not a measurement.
{"formula": "Ag2Cl6F", "space_group": "C2/c", "property": "relaxed structure and formation energy", "method": {"name": "r²SCAN+rVV10", "program": "dft"}, "notes": ["A learned potential took the relaxation's first steps, and DFT finished it. No distortion of lower symmetry was looked for, except any that an order of spins or orbitals brings, so the crystal may be unstable against one.", "The hull is built from a list of measured and predicted phases of these elements, in the same method. Most of those were relaxed by a learned potential and then loosely by DFT, which in a few left the potential's cell as it was.", "In our tests the cohesive energies of 22 transition metals missed by 0.4 eV per atom on average, and a compound carries its elements' errors in proportion.", "The states at the Fermi level are averaged over about 0.1 eV.", "A label such as Cl1 counts that element's sites, in the structure's order.", "The formation energy is relative to fcc Ag, Cl₂ molecules and F₂ molecules."], "caution": "Some of these results are doubtful; see the notes after them.", "structure": {"cell": {"a": 12.103, "b": 10.284, "c": 7.373, "beta": 103.46}, "sites": [["Ag", "8f", 0.1674, 0.1581, 0.3144], ["Cl", "8f", 0.0825, 0.4983, 0.8193], ["Cl", "8f", 0.1533, 0.2327, 0.6161], ["Cl", "8f", 0.1782, 0.0927, 0.017], ["F", "4e", 0, 0.1033, 0.25]], "relaxed_in": "r²SCAN+rVV10", "before_relaxation": {"source": "a calculated one from the Alexandria database", "space_group": "C2/c", "cell": {"a": 13.387, "b": 12.667, "c": 7.4, "beta": 113.31}, "sites": [["Ag", "8f", 0.1669, 0.1463, 0.3423], ["Cl", "8f", 0.0821, 0.4607, 0.788], ["Cl", "8f", 0.1539, 0.2759, 0.5728], ["Cl", "8f", 0.1871, 0.0354, 0.1017], ["F", "4e", 0, 0.1125, 0.25]]}}, "values": {"formation_energy_eV_per_atom": -0.474, "energy_above_hull_meV_per_atom": 106, "cohesive_energy_eV_per_atom": 2.15, "band_gap_eV": 0.0, "states_at_fermi_level_per_eV_per_atom": 0.5, "unenhanced_sommerfeld_coefficient_mJ_per_K2_per_mol_of_atoms": 1.18, "density_g_per_cm3": 3.33, "volume_Å3_per_atom": 24.79, "magnetic_order": "none", "dimensions_of_bonding": 3, "is_polar": false, "nearest_neighbours_Å": {"Cl–Cl": 2.02, "Ag–F": 2.05, "Ag–Cl": 2.33}, "neighbours": {"Ag": "1 F at 2.05 Å and 4 Cl (3 at 2.33 to 2.40 and 1 at 2.97 Å) [distorted AgFCl₄ square pyramid]", "Cl1": "1 Cl at 2.02 Å", "Cl2": "2 Ag at 2.39 and 2.40 Å (95° apart)", "Cl3": "2 Ag at 2.33 and 2.97 Å (136° apart)", "F": "2 Ag at 2.05 Å (148° apart)"}, "shortest_distances_of_other_pairs_Å": {"Ag–Ag": 3.54}, "lowest_mixture_of_other_formulas": [{"formula": "Ag3Cl5", "space_group": "C2/m", "share_of_atoms": 0.444, "formation_energy_eV_per_atom": -0.621, "structure_is_by_analogy": true}, {"formula": "Cl2", "space_group": "Cmce", "share_of_atoms": 0.389, "formation_energy_eV_per_atom": -0.207, "structure_is_from": "the Materials Project"}, {"formula": "AgF2", "space_group": "Pbca", "share_of_atoms": 0.167, "formation_energy_eV_per_atom": -1.343, "structure_is_from": "the Materials Project"}], "energy_above_that_mixture_meV_per_atom": 106}, "notes_on_the_results": {"notes": ["The crystal's relaxation moved far from the starting structure.", "Through its 4 Cl and 1 F, Ag shares an edge with 1 Ag, and corners with 3 Ag (Ag–F/Cl–Ag 136 to 148°).", "Another structure of this formula, one from Alexandria in space group C2/c too, is level with the crystal, and has nearly the same volume.", "No lower state came from starting with parallel or opposed spins.", "By the formula's charges, there are holes on its Ag or its anions, which r²SCAN+rVV10 may spread too far. So the real crystal may have moments or a gap, as most other salts with such holes do in our calculations."], "on_the_method": {"known_error": "On compounds with a large volume per atom in our tests, it missed measured formation enthalpies by 0.06 eV per atom and volumes by 1.7% on average. Its competing phases and elements may have used any of our builds. Put on one zero, their energies agreed within 0.13 meV per atom in nine of ten, but about one magnetic run in fifty ended in another state."}}, "run_times": {"relaxation_and_ground_state": ["The learned potential PET-MAD, first guess at the structure, which DFT may not use (18 atoms): 10 s on 4 vCPUs (Intel Xeon).", "r²SCAN+rVV10 single point, 15 runs: from 6 s (18 atoms, 48 k-points, light settings) to 66 s (18 atoms, 48 k-points, spin-polarised, light settings) on 16 vCPUs (Intel Xeon), summing to 6.5 min.", "r²SCAN+rVV10 relaxation, 3 runs (18 atoms): from 23 s (245 k-points, 2 steps) to 68 s (75 k-points, 17 steps) on 16 vCPUs (Intel Xeon), summing to 2.1 min.", "r²SCAN+rVV10 single point with band energies (18 atoms, 120 k-points, bands at 172 k-points): 46 s on 16 vCPUs (Intel Xeon).", "Together these used 2.5 vCPU-hours."]}}